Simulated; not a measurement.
{"formula": "C28H32MnN10O8", "space_group": "P-1", "property": "orbital make-up of the electronic states", "method": {"name": "r²SCAN+rVV10, with Löwdin's projections of the states", "program": "our DFT code", "known_error": "In our tests on 61 crystals, our DFT code and VASP agreed within 0.05 eV on a centre and 1 point on a share nine times in ten, but another choice of orbitals often changes a share by 10 to 60% of itself, and typically moves a centre by 0.1 eV, or by 0.3 for an early metal's d and 0.7 for a metal's p."}, "notes": ["Our DFT code projects the states on free atoms' orbitals, made orthogonal by Löwdin's method, and our own script averages over energy, so counts and shares are approximate.", "A shell's centre is the mean energy of the middle 80% of its filled states, over all its element's atoms, and its marks are the means around their 10% and 90% points. Its count includes its share of the bonds, so a formally empty shell has one too.", "Energies are from the valence-band top, and states are counted down to −12 eV. A shell may have gaps between its marks, so its centre is a mean and needn't be a level. Weight in a distant band can pull a mark far out, and the centre too.", "The shares of the highest filled and the lowest empty state are means over any states that are degenerate with them. Those within 0.3 eV can differ, since a flatter band nearby can outweigh that state.", "The rest of the states lies in shells that aren't named, such as most elements' outer s, or in no orbital, as between the atoms. Most metals' empty p shells aren't projected on, so their neighbours' counts and shares take in part of that weight.", "The remaining notes are on the crystal's structure and ground state.", "Without a U, the gap in r²SCAN+rVV10 of a compound with moments on an open d shell can be several times too narrow.", "r²SCAN+rVV10 can choose the wrong magnetic order, or give one to a crystal that really has none."], "caution": "Some of these results are doubtful; see the notes after them.", "values": {"filled_shells": {"Mn 3d": {"electrons_per_atom": 5.2, "centre_eV": -1.9, "lower_mark_eV": -4.8, "upper_mark_eV": -0.1}, "C 2p": {"electrons_per_atom": 2.8, "centre_eV": -6.39, "lower_mark_eV": -10.9, "upper_mark_eV": -2.2}, "O 2p": {"electrons_per_atom": 4.5, "centre_eV": -5.16, "lower_mark_eV": -9.7, "upper_mark_eV": -2.7}, "N 2p": {"electrons_per_atom": 3.0, "centre_eV": -6.74, "lower_mark_eV": -11.2, "upper_mark_eV": -3.2}, "H 1s": {"electrons_per_atom": 0.6, "centre_eV": -7.66, "lower_mark_eV": -11.1, "upper_mark_eV": -4.9}}, "shares_within_0.3_eV_of_the_valence_band_top_percent": {"Mn 3d": 66, "N 2p": 14, "O 2p": 8, "C 2p": 2, "H 1s": 1, "the rest": 9}, "shares_within_0.3_eV_of_the_conduction_band_bottom_percent": {"O 2p": 53, "N 2p": 36, "C 2p": 4, "H 1s": 2, "the rest": 4}, "shares_of_the_highest_filled_state_percent": {"Mn 3d": 63, "N 2p": 22, "C 2p": 3, "H 1s": 1, "the rest": 11}, "shares_of_the_lowest_empty_state_percent": {"O 2p": 48, "N 2p": 34, "C 2p": 10, "H 1s": 3, "the rest": 5}, "other_spins_edge_below_the_valence_band_top_eV": 1.8, "other_spins_edge_above_the_conduction_band_bottom_eV": 0.01, "top_and_bottom_have_opposite_spins": true}, "structure": {"cell": {"a": 7.998, "b": 9.942, "c": 10.625, "alpha": 100.52, "beta": 106.92, "gamma": 106.99}, "sites": [["Mn", "1a", 0, 0, 0], ["C", "2i", 0.0421, 0.9098, 0.273], ["C", "2i", 0.0904, 0.8543, 0.498], ["C", "2i", 0.2075, 0.3463, 0.0457], ["C", "2i", 0.1664, 0.733, 0.5094], ["C", "2i", 0.2127, 0.6625, 0.4062], ["C", "2i", 0.1851, 0.6881, 0.6279], ["C", "2i", 0.2744, 0.5469, 0.4216], ["C", "2i", 0.3003, 0.0908, 0.3217], ["C", "2i", 0.3105, 1.0506, 0.4391], ["C", "2i", 0.3806, 0.4561, 0.1091], ["C", "2i", 0.2516, 0.5758, 0.6454], ["C", "2i", 0.2948, 0.5039, 0.5406], ["C", "2i", 0.4092, 0.2406, 0.089], ["C", "2i", 0.2913, 0.5418, 0.7812], ["O", "2i", 0.1646, 0.8812, 0.9306], ["O", "2i", 0.3786, 0.1938, 0.7481], ["O", "2i", 0.3404, 0.7725, 0.1188], ["O", "2i", 0.4306, 0.0207, 0.8337], ["N", "2i", 0.1318, 1.0018, 0.218], ["N", "2i", 0.1445, 0.9356, 0.4066], ["N", "2i", 0.2266, 0.2119, 0.0339], ["N", "2i", 0.5071, 0.387, 0.1357], ["N", "2i", 0.4883, 0.1473, 0.8205], ["H", "2i", 0.0712, 0.3548, 0.0089], ["H", "2i", 0.0635, 0.1908, 0.5402], ["H", "2i", 0.0977, 0.1721, 0.7779], ["H", "2i", 0.1395, 0.9324, 0.5997], ["H", "2i", 0.2016, 0.6968, 0.3136], ["H", "2i", 0.24, 0.8514, 1.0041], ["H", "2i", 0.1485, 0.7424, 0.7085], ["H", "2i", 0.3059, 0.4901, 0.3395], ["H", "2i", 0.252, 0.9392, 0.8957], ["H", "2i", 0.4248, 0.5743, 0.1389], ["H", "2i", 0.4033, 0.1776, 0.3067], ["H", "2i", 0.4161, 0.0938, 0.541], ["H", "2i", 0.2136, 0.5816, 0.8388], ["H", "2i", 0.3454, 0.415, 0.5524], ["H", "2i", 0.2559, 0.4243, 0.7684], ["H", "2i", 0.4732, 0.1594, 0.0995]], "relaxed_in": "r²SCAN+rVV10", "starting_structure": "a measured one from the Crystallography Open Database"}, "ground_state": {"method": "r²SCAN+rVV10", "program": "our DFT code", "energy_above_hull_meV_per_atom": 287, "magnetic_order": "ferromagnetic", "kind_of_order_is_decided_in_this_method": false}, "notes_on_the_results": {"notes": ["What a shell has below the lowest energy that is counted, as in the 2s bands of N, O and F, is left out, so its count can be short. That limit may run through a band here, so the marks and centres of C 2p, N 2p and H 1s may depend on it.", "The remaining notes are on the crystal's structure and ground state.", "The crystal's relaxation moved far from the starting structure.", "Its volume ends 8% smaller than in the measured structure from which it began. The calculation leaves out thermal and zero-point expansion.", "The magnetic order is undecided, since the lowest states are too close to rank with confidence. The spins lie 8.0 Å or more apart and hardly couple, so they would be paramagnetic at all but the lowest temperatures."]}, "run_times": {"this_property": ["Our DFT code, r²SCAN+rVV10 single point with density of states (79 atoms, 36 k-points, 288-point k-mesh for the density of states, spin-polarised): 7.8 min on 16 vCPUs (AMD EPYC)."]}}